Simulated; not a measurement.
{"material": "amorphous Sn₁₃Se₈₇", "family": "infrared chalcogenide glasses", "design": {"base": "Se", "second": "Sn", "second_percent": 13, "third": null, "third_percent": 0, "fourth": null, "fourth_percent": 0}, "nominal_atomic_percent": {"Se": 87.0, "Sn": 13.0}, "method": "One cell of this glass, which learned potentials quenched from the melt and DFT then relaxed. One cell's values scatter about the glass's. The melts were cooled under a load, which was chosen to bring six trial glasses near their measured densities. So fast a quench leaves more disorder than a real glass has, and the composition may really crystallise or unmix. VASP then calculated the cells in r²SCAN+rVV10 at one k-point, without spin. A learned potential proposes how the ions follow a strain or a field, and directions in which it slides are pinned. That can leave one cell's modulus a fifth too high. The moduli are Voigt's averages, an upper bound. Neighbours are counted within 0.4 Å of the sum of their covalent radii but not across four-membered rings, and their means are over the atoms. The mean bond length averages each kind of bond's median. The formation energy is from the elements' crystals and molecules, with no correction. The electrons' responses are plain r²SCAN's. The spectrum is of independent electrons on a finer mesh, with the empty bands raised by HSE06's shift. Tauc's line is fitted where α is 100,000 to 400,000 per cm. The index is at 1550 nm, from that spectrum alone. The index leaves out the defects' absorption, below the Tauc gap or under 0.25 eV in r²SCAN. A nearly gapless cell's index can be a fifth from the others'.", "check_against_measurements": {"summary": "Against measurements on chalcogenide films and glasses, this method's mean error, and its root-mean-square error in a change, were: density 3% low and 4% (32 cases, and 1 with no value); Young's modulus 14% low and 20% (32 cases); index 7% high and 11% (18 cases); dielectric constant κ 4% high and 24% (8 cases, and 2 with no value); Tauc gap 22% low and 29% (27 cases). Over amorphous materials of all sorts, they were 1% high and 2% for 50 bond lengths, and 1% high and 13% for 53 coordination numbers. Between like materials the Tauc gap did no better than predicting no change. There were too few cases to judge dielectric constant κ. No formation energy or thermal conductivity was compared.", "properties": {"density": {"bar": "met", "least_change_taken_as_resolved": "10%"}, "Young's modulus": {"bar": "missed, with an error in a change of 20%, against a bar of 13% and 44% for predicting no change", "least_change_taken_as_resolved": "22%"}, "refractive index": {"bar": "missed, with an error in a change of 11%, against a bar of 3.5% and 22% for predicting no change", "least_change_taken_as_resolved": "13%"}, "mean bond length": {"bar": "missed, with an error in a change of 2.7% among films, against a bar of 2% and 22% for predicting no change", "least_change_taken_as_resolved": "4%"}, "mean coordination number": {"bar": "missed, with an error in a change of 13% (15% among films), against a bar of 10% and 69% for predicting no change", "least_change_taken_as_resolved": "17%"}}, "failed": {"Tauc gap, between like materials": "an error in a change of 29%, against a bar of 9% and 24% for predicting no change"}}, "atoms_in_the_cell": {"Se": 87, "Sn": 13}, "density_g_per_cm3": 4.535, "youngs_modulus_gpa": 15.124, "mean_coordination": 2.28, "mean_bond_length_angstrom": 2.461, "formation_energy_ev_per_atom": -0.054, "bulk_modulus_gpa": 12.109, "shear_modulus_gpa": 5.854, "failures": [], "structure_from_the_learned_potential": {"cubic_cell_side_angstrom": 14.6, "positions_angstrom": {"Se": [[12.41, 1.649, 9.348], [0.273, 13.165, 6.564], [8.788, 0.375, 8.911], [7.918, 10.389, 9.856], [9.379, 11.076, 13.629], [11.082, 4.643, 1.321], [6.784, 10.243, 11.873], [7.34, 13.134, 2.029], [5.952, 1.506, 3.621], [0.648, 6.083, 5.919], [1.396, 6.916, 11.868], [10.047, 7.687, 0.202], [1.803, 9.71, 6.314], [7.067, 1.504, 0.252], [2.891, 6.602, 6.25], [6.084, 9.619, 1.041], [13.042, 10.865, 1.063], [0.308, 11.734, 9.787], [1.392, 11.161, 13.295], [3.889, 4.424, 6.645], [12.551, 3.11, 2.279], [2.553, 3.086, 5.292], [3.65, 12.627, 7.467], [7.004, 2.768, 7.38], [4.378, 4.225, 14.26], [13.916, 6.728, 1.132], [3.525, 11.434, 14.177], [13.613, 2.416, 7.472], [9.489, 13.454, 10.486], [2.088, 6.974, 9.584], [6.08, 11.287, 5.187], [12.496, 5.907, 8.892], [0.791, 4.706, 12.283], [7.739, 0.152, 13.035], [5.489, 6.546, 8.865], [3.478, 10.314, 7.84], [1.685, 11.485, 3.025], [5.592, 6.763, 11.197], [13.368, 14.489, 5.325], [11.267, 14.323, 6.697], [2.779, 8.113, 0.65], [8.547, 13.575, 3.968], [9.392, 4.126, 10.674], [13.744, 9.849, 8.864], [13.271, 9.448, 4.705], [1.043, 3.012, 8.47], [10.304, 8.709, 6.835], [3.06, 1.419, 12.076], [13.062, 4.598, 12.698], [1.256, 0.809, 2.82], [14.439, 0.03, 1.096], [12.291, 7.768, 6.03], [0.787, 0.969, 12.069], [5.937, 14.2, 11.679], [14.345, 1.707, 14.068], [1.055, 7.857, 2.211], [10.86, 12.036, 6.61], [12.856, 12.885, 3.6], [7.724, 3.699, 14.303], [5.812, 3.421, 11.219], [9.989, 10.032, 3.066], [9.876, 6.846, 12.599], [7.684, 6.901, 8.139], [3.12, 13.934, 9.454], [9.185, 6.372, 3.445], [2.874, 9.853, 4.191], [3.947, 13.666, 0.152], [10.748, 0.04, 0.481], [5.191, 5.605, 3.422], [4.854, 8.975, 11.462], [10.626, 8.654, 11.322], [6.641, 7.54, 0.048], [6.396, 9.047, 5.725], [8.623, 4.584, 4.804], [4.658, 14.416, 4.594], [2.877, 3.028, 1.048], [2.069, 10.871, 10.971], [10.069, 3.606, 14.043], [12.638, 13.075, 12.084], [11.055, 0.166, 11.769], [12.879, 8.678, 12.011], [4.194, 1.02, 8.27], [6.28, 11.856, 8.816], [10.406, 4.529, 6.384], [11.365, 2.053, 4.012], [7.34, 12.426, 6.834], [3.535, 3.452, 10.81]], "Sn": [[8.307, 10.839, 1.346], [4.115, 3.305, 3.282], [12.485, 8.557, 14.574], [3.134, 13.621, 2.641], [0.36, 5.501, 8.403], [8.735, 8.522, 4.756], [11.946, 3.949, 10.448], [4.613, 6.328, 1.062], [6.415, 1.343, 9.637], [11.485, 12.337, 14.259], [13.293, 11.115, 6.665], [8.62, 4.499, 8.232], [10.789, 14.355, 2.984]]}}, "structure_relaxed_by_dft": {"cubic_cell_side_angstrom": 14.551, "positions_angstrom": {"Se": [[12.349, 1.68, 9.298], [0.259, 13.151, 6.595], [8.735, 0.361, 8.901], [7.957, 10.341, 9.846], [9.434, 11.026, 13.563], [11.108, 4.558, 1.327], [6.779, 10.227, 11.84], [7.377, 13.054, 1.949], [5.994, 1.53, 3.554], [0.565, 6.044, 5.863], [1.369, 6.903, 11.714], [9.99, 7.645, 0.321], [1.82, 9.694, 6.204], [7.021, 1.491, 0.227], [2.821, 6.574, 6.17], [6.07, 9.584, 1.069], [13.054, 10.882, 1.109], [0.399, 11.812, 9.603], [1.391, 11.161, 13.198], [3.818, 4.402, 6.627], [12.568, 3.018, 2.29], [2.562, 2.995, 5.254], [3.684, 12.537, 7.464], [6.929, 2.689, 7.358], [4.383, 4.225, 14.197], [13.837, 6.75, 1.191], [3.525, 11.526, 14.08], [13.522, 2.503, 7.408], [9.513, 13.369, 10.447], [2.13, 6.953, 9.451], [6.159, 11.184, 5.121], [12.459, 5.977, 8.958], [0.823, 4.665, 12.139], [7.726, 0.213, 12.919], [5.366, 6.487, 8.89], [3.541, 10.197, 7.713], [1.708, 11.523, 2.952], [5.466, 6.767, 11.228], [13.283, 14.472, 5.331], [11.216, 14.26, 6.75], [2.733, 8.147, 0.657], [8.514, 13.494, 3.936], [9.319, 4.089, 10.693], [13.71, 9.879, 8.84], [13.181, 9.405, 4.696], [1.022, 3.011, 8.447], [10.236, 8.657, 6.843], [3.06, 1.499, 11.978], [13.065, 4.544, 12.652], [1.213, 0.86, 2.827], [14.516, 14.534, 1.006], [12.289, 7.744, 6.102], [0.788, 1.03, 12.027], [5.89, 14.086, 11.634], [14.28, 1.741, 14.031], [1.028, 7.914, 2.261], [10.799, 11.967, 6.573], [12.82, 12.834, 3.647], [7.69, 3.712, 14.352], [5.843, 3.35, 11.189], [9.992, 10.031, 3.13], [9.882, 6.689, 12.678], [7.568, 6.847, 8.159], [3.099, 13.833, 9.465], [9.221, 6.269, 3.463], [2.895, 9.858, 4.081], [3.928, 13.779, 0.113], [10.699, 0.086, 0.482], [5.134, 5.652, 3.409], [4.811, 9.002, 11.404], [10.51, 8.492, 11.338], [6.542, 7.532, 14.515], [6.372, 8.925, 5.679], [8.537, 4.53, 4.859], [4.716, 14.377, 4.534], [2.879, 3.014, 1.035], [2.058, 10.844, 10.893], [10.024, 3.544, 14.021], [12.663, 13.064, 12.042], [11.05, 0.185, 11.73], [12.763, 8.673, 12.04], [4.144, 0.98, 8.253], [6.255, 11.746, 8.801], [10.327, 4.432, 6.435], [11.328, 2.034, 4.035], [7.359, 12.301, 6.828], [3.563, 3.523, 10.705]], "Sn": [[8.341, 10.739, 1.322], [4.128, 3.308, 3.267], [12.392, 8.578, 0.051], [3.142, 13.67, 2.599], [0.337, 5.485, 8.357], [8.724, 8.436, 4.735], [11.878, 3.964, 10.415], [4.536, 6.339, 1.04], [6.346, 1.255, 9.641], [11.499, 12.342, 14.216], [13.238, 11.088, 6.64], [8.498, 4.435, 8.26], [10.746, 14.306, 2.969]]}}, "run_times": ["melt and quench on a learned NEP in LAMMPS, and an anneal on PET-MAD-S 1.6, 6 runs (100 atoms): 993 to 1,337 s each on 4 vCPUs (AMD EPYC, Intel Xeon).", "r²SCAN+rVV10 relaxation in VASP, 6 runs (100 atoms): 305 to 1,516 s each on 16 vCPUs (AMD EPYC, Intel Xeon).", "r²SCAN response to a field in VASP, with no result: 118 s on 16 vCPUs (AMD EPYC).", "r²SCAN+rVV10 elastic constants in VASP, 6 runs (100 atoms): 711 to 1,106 s each on 16 vCPUs (AMD EPYC, Intel Xeon).", "HSE06 levels in VASP, 4 runs (100 atoms): 170 to 297 s each on 16 vCPUs (AMD EPYC, Intel Xeon).", "r²SCAN optical spectrum in VASP, 4 runs (100 atoms): 382 to 785 s each on 16 vCPUs (AMD EPYC).", "r²SCAN response to a field in VASP, 3 runs (100 atoms): 1,708 to 2,607 s each on 16 vCPUs (AMD EPYC).", "r²SCAN+rVV10 force constants in VASP, 3 runs (100 atoms): 370 to 647 s each on 16 vCPUs (AMD EPYC)."]}